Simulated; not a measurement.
{"formula": "AgMg2AlSe4", "space_group": "I-42m", "property": "effective masses", "method": {"name": "r²SCAN+rVV10 without spin–orbit coupling or phonons, as the bare bands' conductivity masses, averaged over each edge's carriers at 300 K", "program": "The DFT code and BoltzTraP2 26.3.1", "known_error": "In our tests against HSE06 with spin–orbit coupling, r²SCAN's mean masses were 8% off for the electrons of 12 semiconductors and 13% off for the holes of nine, which were mostly too light."}, "notes": ["A carrier's mass is the harmonic mean over directions.", "The distance to the next band is the least at one k-point, among the states within 0.1 eV of the edge.", "Coordinates of k are in the reciprocal axes of the conventional cell.", "The remaining notes are on the crystal's structure and ground state.", "r²SCAN+rVV10 puts Cu's and Ag's filled d levels too high, so such a compound's gap is typically 0.6 to 1.1 eV too narrow, and can close."], "structure": {"cell": {"a": 5.971, "c": 11.289}, "sites": [["Ag", "2a", 0, 0, 0], ["Mg", "4d", 0, 0.5, 0.25], ["Al", "2b", 0, 0, 0.5], ["Se", "8i", 0.2305, 0.2305, 0.3775]], "relaxed_in": "r²SCAN+rVV10", "starting_structure": "a calculated one from the Alexandria database"}, "values": {"electron_mass_mₑ": 0.2, "electron_masses_by_direction_mₑ": {"in the ab plane": 0.2, "along c": 0.2}, "electron_density_of_states_mass_mₑ": 0.19, "effective_density_of_conduction_states_at_300_K_per_cm3": 2.2e+18, "conduction_bottom_at": "Γ", "distance_to_the_next_conduction_band_eV": 0.71, "hole_mass_mₑ": 2.5, "hole_masses_by_direction_mₑ": {"in the ab plane": 2.0, "along c": 5.6}, "hole_density_of_states_mass_mₑ": 5.9, "effective_density_of_valence_states_at_300_K_per_cm3": 3.6e+20, "valence_top_at": "near k = (0.57, 0, 0)", "distance_to_the_next_valence_band_eV": 0.12}, "ground_state": {"method": "r²SCAN+rVV10", "program": "dft", "energy_above_hull_meV_per_atom": 10, "magnetic_order": "none"}, "run_times": {"this_property": ["r²SCAN+rVV10 single point with band energies, 3 runs (8 atoms, 75 k-points): from 13 s (bands at 30 k-points) to 24 s (bands at 72 k-points) on 4 vCPUs (AMD EPYC), summing to 50 s.", "r²SCAN+rVV10 single point with band energies, 4 runs (8 atoms, 75 k-points): from 10 s (bands at 185 k-points) to 30 s (bands at 320 k-points) on 16 vCPUs, summing to 71 s.", "BoltzTraP2, band interpolation and Boltzmann transport (8 atoms, 4 bands, 510 irreducible k-points): 16 s on 4 vCPUs (AMD EPYC).", "Together these used 23 vCPU-minutes."]}}